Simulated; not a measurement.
{"formula": "AuGeTe", "space_group": "P2_1/c", "property": "Mössbauer parameters", "of": {"nucleus": "197Au"}, "method": {"name": "r²SCAN+rVV10", "program": "dft", "known_error": "Those of linear gold(I) were 11 to 38% too small, and those of square-planar gold(III) up to 1.9 mm/s off, most of all where the measured one is near zero."}, "notes": ["Spin–orbit coupling is left out, which can move the gradients at and beside Au and Te. In our tests it moved some heavy elements' by next to nothing, and Bi's in Bi₂Se₃ by over half.", "The line was fitted to shifts from −1.47 to +2.45 mm/s, so one outside that range may be further off."], "caution": "The crystal's structure or ground state is in some doubt; see the notes after the results.", "structure": {"cell": {"a": 6.882, "b": 6.931, "c": 6.844, "beta": 114.26}, "sites": [["Au", "4e", 0.2411, 0.0265, 0.1107], ["Ge", "4e", 0.1831, 0.1493, 0.4299], ["Te", "4e", 0.2545, 0.6346, 0.2402]], "relaxed_in": "r²SCAN+rVV10", "starting_structure": "a calculated one from the Alexandria database"}, "values": {"sites": {"Au": {"isomer_shift_mm_per_s": null, "quadrupole_splitting_mm_per_s": 2.29, "Vzz_1e21_V_per_m2": 21.3, "asymmetry": 0.24, "Vzz_axis": "at 83° to its shortest bond (to Ge)"}}}, "ground_state": {"method": "r²SCAN+rVV10", "program": "dft", "energy_above_hull_meV_per_atom": 49, "magnetic_order": "none"}, "notes_on_the_results": {"notes": ["The parameters are for atoms at rest. Velocities are for the γ ray of 77.3 keV. The splitting has the sign of eQVzz, for the ground level's tabulated quadrupole moment Q of +547 mb (Stone, IAEA, INDC(NDS)-0833, 2021).", "At Au the isomer shift comes out as +2.60 mm/s.", "By Löwdin's projections in the DFT code, Au's d orbitals hold 9.63 electrons, and dxy + dx²−y² − (dxz + dyz)/2 − dz² is −0.16, with z along the axis of Vzz. These counts move charge from anions to cations, so they compare only between sites with like neighbours, and to about 0.03 electron. A positive imbalance makes Vzz more positive, but uneven p orbitals, which aren't counted, often outweigh it.", "The isomer shift is against a source in Pt, from the density at the nucleus by a straight line that is fitted to the measured shifts of 12 sites. It misses those by nearly a fifth of their range, so the shift isn't given as a value.", "The remaining notes are on the crystal's structure and ground state.", "Another structure of this formula, one from Alexandria in space group Pmn2_1, lies 10 meV per atom below the crystal."]}, "run_times": {"this_property": ["r²SCAN+rVV10 single point with electric field gradients (12 atoms, 650 k-points): 49 s on 16 vCPUs (Intel Xeon).", "r²SCAN+rVV10 single point with electric field gradients on a coarser k-mesh as a check (12 atoms, 300 k-points): 73 s on 4 vCPUs (Intel Xeon).", "r²SCAN+rVV10 single point (12 atoms, 300 k-points): 45 s on 16 vCPUs (Intel Xeon).", "Together these used 30 vCPU-minutes."]}}